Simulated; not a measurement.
{"formula": "RbMnAcBr6", "space_group": "P-31c", "property": "magnetic ground state among collinear orders", "method": {"name": "r²SCAN+U+rVV10 (U = 1.7 eV on Mn)", "program": "dft", "known_error": "On oxides and halides with a U in our tests, it told rightly whether a magnet has a net moment or is an antiferromagnet in 158 of 184, missed measured ordered moments by 0.3 μB on average, and gave an order to 10 of 11 that really have none."}, "notes": ["The moments are spins alone, and a site's is that within a sphere whose radius is about 0.4 of its atom's shortest bond.", "The values with spin–orbit coupling rest on a further run, with no atom moved and the spins started along c. All the others leave it out.", "In our tests on five chlorides and bromides, the gap in r²SCAN with a U was up to 1.5 eV too narrow."], "caution": "Some of these results are doubtful; see the notes after them.", "values": {"magnetic_order": "antiferromagnetic", "kind_of_order_is_decided_in_this_method": false, "net_moment_μB_per_formula_unit": 0.0, "site_moments_μB": {"Mn": [4.58, -4.58]}, "with_spin_orbit": {"sizes_of_spin_moments_μB": {"Mn": 4.58}}, "without_it_on_the_same_k_points": {"sizes_of_spin_moments_μB": {"Mn": 4.58}}, "list_of_orders": [{"order": "the ground state's order (spins opposed in none of the Mn–Mn pairs at 7.49 Å and all at 8.24 Å)", "energy_meV_per_magnetic_atom": -0.2}, {"order": "spins opposed in 2/3 of the Mn–Mn pairs at 7.49 Å and half at 8.24 Å", "energy_meV_per_magnetic_atom": -0.2}, {"order": "spins opposed in 2/3 of the Mn–Mn pairs at 7.49 Å and 2/3 at 8.24 Å", "energy_meV_per_magnetic_atom": -0.1}, {"order": "spins opposed in 2/3 of the Mn–Mn pairs at 7.49 Å and 1/3 at 8.24 Å", "energy_meV_per_magnetic_atom": -0.1}, {"order": "parallel spins", "energy_meV_per_magnetic_atom": 0}]}, "structure": {"cell": {"a": 7.493, "c": 14.023}, "sites": [["Rb", "2b", 0, 0, 0], ["Mn", "2c", "1/3", "2/3", 0.25], ["Ac", "2d", "2/3", "1/3", 0.25], ["Br", "12i", 0.0332, 0.3875, 0.1345]], "relaxed_in": "r²SCAN+U+rVV10 (U = 1.7 eV on Mn)", "starting_structure": "a calculated one from the Alexandria database"}, "ground_state": {"method": "r²SCAN+U+rVV10", "program": "dft", "energy_above_hull_meV_per_atom": 96}, "notes_on_the_results": {"notes": ["By their coarse meshes of k-points, the list's energies can be several meV off.", "The magnetic order is undecided, since the lowest states are too close to rank with confidence. One of them has a net moment of 5.0 μB per formula unit, and the values are for another. Spins are parallel out to 7.49 Å, and opposed in all of the Mn–Mn pairs at 8.24 Å and in all at 11.14 Å. The spins form alternating (001) layers, 7.0 Å apart. With its spins parallel, the net moment is 5.00 μB per formula unit, which counts the spin outside the spheres too. The spins lie 7.5 Å or more apart and hardly couple, so they would be paramagnetic at all but the lowest temperatures.", "This is the lowest state found from 11 collinear starts. The list's distances and energies, per Mn, are from rougher runs with fewer k-points, on the structure relaxed from parallel spins. With the full k-points, and relaxed only where that promised a gain, this state lies 0.2 meV per Mn below parallel spins. Relaxing this order promised next to no gain, so its structure is the one to which the parallel start relaxed. The gap depends on the order: in r²SCAN+U+rVV10 and on the same k-points, another state, with a net moment of 5.0 μB per formula unit, has a gap that is 0.11 eV narrower. In the rougher runs, an opposed order at −0.1 meV per Mn has a gap in r²SCAN+U+rVV10 that is 0.18 eV wider than parallel spins'. The list leaves out further states, from −0.1 up."]}}